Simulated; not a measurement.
{"series": "on several surfaces: phenol replaces a surface OH with OPh, releasing H₂O", "what_changes": "the surface", "about": "These values are gathered from the members' own records, and the series may have further members that aren't given here. A pair of members is compared in the methods that have both. The methods disagree on it if two put it in opposite orders, each by more than any stated margin, and it's otherwise too close to tell if one is within that margin. Signs are counted likewise. A percentage is null where the mean size is within the margin. Agreement between methods doesn't show that they're right.", "quantities": [{"quantity": "the barrier from the lowest earlier minimum on the surface to the saddle, in eV", "methods_and_checks": [{"for": ["hydroxylated α-Al₂O₃(0001), with 15.3 bridging OH per nm²"], "about": "Plane-wave PAW DFT on slabs in VASP 6.6.1, with no zero-point terms. A learned potential proposed the structures, r²SCAN+rVV10 converged them, and any other method is a single point on those. This sort of step hasn't been checked against measurements. Where 17 of our saddles' energies from the gas were set against experiments, mostly for small molecules on silicon and metals, r²SCAN+rVV10 was off by 0.38 eV on average (70% of their mean size), and too low in 16. On the same structures the error was 0.30 eV (55%) in rev-vdW-DF2, 0.28 eV (51%) in RPBE. These checks, and any counts of repeated searches, are from calculations in our DFT code, another code. On our DFT code's structures for 81 cases, VASP's barriers and energies differed from that code's by a mean 0.016 eV in r²SCAN+rVV10 (1.4% of their mean size), by 0.009 eV or less in HSE06-D3(BJ) and RPBE (under 1%), and by 0.031 eV in rev-vdW-DF2 (3%). In the 38 quickest of 64 cases that were repeated whole, r²SCAN+rVV10's values differed by a median 0.013 eV (1%). But three of those searches ended with another path or site, and had values up to fourfold, or 1.5 eV, apart. RPBE has no dispersion term, so can put a state that dispersion binds, as it does a large adsorbed molecule, far too high. The methods' agreement is therefore also counted without it."}, {"for": ["α-cristobalite SiO₂(101) with 4.9 single silanols per nm²"], "about": "Plane-wave PAW DFT on slabs in VASP 6.6.1, with no zero-point terms. A learned potential proposed the structures, r²SCAN+rVV10 converged them, and any other method is a single point on those. This sort of step hasn't been checked against measurements. Where 17 of our saddles' energies from the gas were set against experiments, mostly for small molecules on silicon and metals, r²SCAN+rVV10 was off by 0.38 eV on average (70% of their mean size), and too low in 16. On the same structures the error was 0.30 eV (55%) in rev-vdW-DF2, 0.28 eV (51%) in RPBE. These checks, and any counts of repeated searches, are from calculations in our DFT code, another code. On our DFT code's structures for 81 cases, VASP's barriers and energies differed from that code's by a mean 0.016 eV in r²SCAN+rVV10 (1.4% of their mean size), by 0.009 eV or less in HSE06-D3(BJ) and RPBE (under 1%), and by 0.031 eV in rev-vdW-DF2 (3%). In the 38 quickest of 64 cases that were repeated whole, r²SCAN+rVV10's values differed by a median 0.013 eV (1%). But three of those searches ended with another path or site, and had values up to fourfold, or 1.5 eV, apart. RPBE has no dispersion term, so can put a state that dispersion binds, as it does a large adsorbed molecule, far too high. The methods' agreement is therefore also counted without it. A value “on a cluster” is a hybrid's on the slab, corrected to the named method on a cluster that is cut from it, and so isn't independent of that hybrid's."}], "members": [{"member": "hydroxylated α-Al₂O₃(0001), with 15.3 bridging OH per nm²", "r²SCAN+rVV10": 1.62, "HSE06-D3(BJ)": 1.51, "rev-vdW-DF2": 1.43, "RPBE": 1.1}, {"member": "α-cristobalite SiO₂(101) with 4.9 single silanols per nm²", "r²SCAN+rVV10": 1.51, "HSE06-D3(BJ)": 1.62, "rev-vdW-DF2": 1.44, "RPBE": 1.9, "ωB97M-V on a cluster": 1.64}], "agreement": {"margin": 0.03, "all methods but RPBE and ωB97M-V on a cluster": {"on_each_member's_sign": {"agree": 2, "disagree": 0}, "on_each_pair's_order": {"agree": 0, "disagree": 1}}, "all methods": {"on_each_member's_sign": {"agree": 2, "disagree": 0}, "on_each_pair's_order": {"agree": 0, "disagree": 1}}, "HSE06-D3(BJ) against r²SCAN+rVV10": {"on_each_member's_sign": {"agree": 2, "disagree": 0}, "on_each_pair's_order": {"agree": 0, "disagree": 1}, "mean_difference": 0.0, "mean_absolute_difference_as_percent_of_the_mean_size": 7.0, "mean_absolute_difference_in_changes_between_members_as_percent_of_their_mean_size": 200.0}, "rev-vdW-DF2 against r²SCAN+rVV10": {"on_each_member's_sign": {"agree": 2, "disagree": 0}, "on_each_pair's_order": {"agree": 0, "disagree": 0, "too_close_to_tell": 1}, "mean_difference": -0.13, "mean_absolute_difference_as_percent_of_the_mean_size": 8.3, "mean_absolute_difference_in_changes_between_members_as_percent_of_their_mean_size": 109.1}, "RPBE against r²SCAN+rVV10": {"on_each_member's_sign": {"agree": 2, "disagree": 0}, "on_each_pair's_order": {"agree": 0, "disagree": 1}, "mean_difference": -0.065, "mean_absolute_difference_as_percent_of_the_mean_size": 29.1, "mean_absolute_difference_in_changes_between_members_as_percent_of_their_mean_size": 827.3}}}, {"quantity": "the largest rise on the whole way from the reactants to the products, any desorption included, in eV", "methods_and_checks": [{"for": ["hydroxylated α-Al₂O₃(0001), with 15.3 bridging OH per nm²"], "about": "Plane-wave PAW DFT on slabs in VASP 6.6.1, with no zero-point terms. A learned potential proposed the structures, r²SCAN+rVV10 converged them, and any other method is a single point on those. This sort of step hasn't been checked against measurements. Where 17 of our saddles' energies from the gas were set against experiments, mostly for small molecules on silicon and metals, r²SCAN+rVV10 was off by 0.38 eV on average (70% of their mean size), and too low in 16. On the same structures the error was 0.30 eV (55%) in rev-vdW-DF2, 0.28 eV (51%) in RPBE. These checks, and any counts of repeated searches, are from calculations in our DFT code, another code. On our DFT code's structures for 81 cases, VASP's barriers and energies differed from that code's by a mean 0.016 eV in r²SCAN+rVV10 (1.4% of their mean size), by 0.009 eV or less in HSE06-D3(BJ) and RPBE (under 1%), and by 0.031 eV in rev-vdW-DF2 (3%). In the 38 quickest of 64 cases that were repeated whole, r²SCAN+rVV10's values differed by a median 0.013 eV (1%). But three of those searches ended with another path or site, and had values up to fourfold, or 1.5 eV, apart. RPBE has no dispersion term, so can put a state that dispersion binds, as it does a large adsorbed molecule, far too high. The methods' agreement is therefore also counted without it."}, {"for": ["α-cristobalite SiO₂(101) with 4.9 single silanols per nm²"], "about": "Plane-wave PAW DFT on slabs in VASP 6.6.1, with no zero-point terms. A learned potential proposed the structures, r²SCAN+rVV10 converged them, and any other method is a single point on those. This sort of step hasn't been checked against measurements. Where 17 of our saddles' energies from the gas were set against experiments, mostly for small molecules on silicon and metals, r²SCAN+rVV10 was off by 0.38 eV on average (70% of their mean size), and too low in 16. On the same structures the error was 0.30 eV (55%) in rev-vdW-DF2, 0.28 eV (51%) in RPBE. These checks, and any counts of repeated searches, are from calculations in our DFT code, another code. On our DFT code's structures for 81 cases, VASP's barriers and energies differed from that code's by a mean 0.016 eV in r²SCAN+rVV10 (1.4% of their mean size), by 0.009 eV or less in HSE06-D3(BJ) and RPBE (under 1%), and by 0.031 eV in rev-vdW-DF2 (3%). In the 38 quickest of 64 cases that were repeated whole, r²SCAN+rVV10's values differed by a median 0.013 eV (1%). But three of those searches ended with another path or site, and had values up to fourfold, or 1.5 eV, apart. RPBE has no dispersion term, so can put a state that dispersion binds, as it does a large adsorbed molecule, far too high. The methods' agreement is therefore also counted without it. A value “on a cluster” is a hybrid's on the slab, corrected to the named method on a cluster that is cut from it, and so isn't independent of that hybrid's."}], "members": [{"member": "hydroxylated α-Al₂O₃(0001), with 15.3 bridging OH per nm²", "r²SCAN+rVV10": 1.62, "HSE06-D3(BJ)": 1.51, "rev-vdW-DF2": 1.43, "RPBE": 1.17}, {"member": "α-cristobalite SiO₂(101) with 4.9 single silanols per nm²", "r²SCAN+rVV10": 1.51, "HSE06-D3(BJ)": 1.62, "rev-vdW-DF2": 1.44, "RPBE": 1.9, "ωB97M-V on a cluster": 1.64}], "agreement": {"margin": 0.03, "all methods but RPBE and ωB97M-V on a cluster": {"on_each_member's_sign": {"agree": 2, "disagree": 0}, "on_each_pair's_order": {"agree": 0, "disagree": 1}}, "all methods": {"on_each_member's_sign": {"agree": 2, "disagree": 0}, "on_each_pair's_order": {"agree": 0, "disagree": 1}}, "HSE06-D3(BJ) against r²SCAN+rVV10": {"on_each_member's_sign": {"agree": 2, "disagree": 0}, "on_each_pair's_order": {"agree": 0, "disagree": 1}, "mean_difference": 0.0, "mean_absolute_difference_as_percent_of_the_mean_size": 7.0, "mean_absolute_difference_in_changes_between_members_as_percent_of_their_mean_size": 200.0}, "rev-vdW-DF2 against r²SCAN+rVV10": {"on_each_member's_sign": {"agree": 2, "disagree": 0}, "on_each_pair's_order": {"agree": 0, "disagree": 0, "too_close_to_tell": 1}, "mean_difference": -0.13, "mean_absolute_difference_as_percent_of_the_mean_size": 8.3, "mean_absolute_difference_in_changes_between_members_as_percent_of_their_mean_size": 109.1}, "RPBE against r²SCAN+rVV10": {"on_each_member's_sign": {"agree": 2, "disagree": 0}, "on_each_pair's_order": {"agree": 0, "disagree": 1}, "mean_difference": -0.03, "mean_absolute_difference_as_percent_of_the_mean_size": 26.8, "mean_absolute_difference_in_changes_between_members_as_percent_of_their_mean_size": 763.6}}}, {"quantity": "the saddle's energy from the gas, in eV", "methods_and_checks": [{"for": ["hydroxylated α-Al₂O₃(0001), with 15.3 bridging OH per nm²"], "about": "Plane-wave PAW DFT on slabs in VASP 6.6.1, with no zero-point terms. A learned potential proposed the structures, r²SCAN+rVV10 converged them, and any other method is a single point on those. This sort of step hasn't been checked against measurements. Where 17 of our saddles' energies from the gas were set against experiments, mostly for small molecules on silicon and metals, r²SCAN+rVV10 was off by 0.38 eV on average (70% of their mean size), and too low in 16. On the same structures the error was 0.30 eV (55%) in rev-vdW-DF2, 0.28 eV (51%) in RPBE. These checks, and any counts of repeated searches, are from calculations in our DFT code, another code. On our DFT code's structures for 81 cases, VASP's barriers and energies differed from that code's by a mean 0.016 eV in r²SCAN+rVV10 (1.4% of their mean size), by 0.009 eV or less in HSE06-D3(BJ) and RPBE (under 1%), and by 0.031 eV in rev-vdW-DF2 (3%). In the 38 quickest of 64 cases that were repeated whole, r²SCAN+rVV10's values differed by a median 0.013 eV (1%). But three of those searches ended with another path or site, and had values up to fourfold, or 1.5 eV, apart. RPBE has no dispersion term, so can put a state that dispersion binds, as it does a large adsorbed molecule, far too high. The methods' agreement is therefore also counted without it."}, {"for": ["α-cristobalite SiO₂(101) with 4.9 single silanols per nm²"], "about": "Plane-wave PAW DFT on slabs in VASP 6.6.1, with no zero-point terms. A learned potential proposed the structures, r²SCAN+rVV10 converged them, and any other method is a single point on those. This sort of step hasn't been checked against measurements. Where 17 of our saddles' energies from the gas were set against experiments, mostly for small molecules on silicon and metals, r²SCAN+rVV10 was off by 0.38 eV on average (70% of their mean size), and too low in 16. On the same structures the error was 0.30 eV (55%) in rev-vdW-DF2, 0.28 eV (51%) in RPBE. These checks, and any counts of repeated searches, are from calculations in our DFT code, another code. On our DFT code's structures for 81 cases, VASP's barriers and energies differed from that code's by a mean 0.016 eV in r²SCAN+rVV10 (1.4% of their mean size), by 0.009 eV or less in HSE06-D3(BJ) and RPBE (under 1%), and by 0.031 eV in rev-vdW-DF2 (3%). In the 38 quickest of 64 cases that were repeated whole, r²SCAN+rVV10's values differed by a median 0.013 eV (1%). But three of those searches ended with another path or site, and had values up to fourfold, or 1.5 eV, apart. RPBE has no dispersion term, so can put a state that dispersion binds, as it does a large adsorbed molecule, far too high. The methods' agreement is therefore also counted without it. A value “on a cluster” is a hybrid's on the slab, corrected to the named method on a cluster that is cut from it, and so isn't independent of that hybrid's."}], "members": [{"member": "hydroxylated α-Al₂O₃(0001), with 15.3 bridging OH per nm²", "r²SCAN+rVV10": 0.66, "HSE06-D3(BJ)": 0.51, "rev-vdW-DF2": 0.55, "RPBE": 1.17}, {"member": "α-cristobalite SiO₂(101) with 4.9 single silanols per nm²", "r²SCAN+rVV10": 0.56, "HSE06-D3(BJ)": 0.61, "rev-vdW-DF2": 0.56, "RPBE": 1.68, "ωB97M-V on a cluster": 0.64}], "agreement": {"margin": 0.03, "all methods but RPBE and ωB97M-V on a cluster": {"on_each_member's_sign": {"agree": 2, "disagree": 0}, "on_each_pair's_order": {"agree": 0, "disagree": 1}}, "all methods": {"on_each_member's_sign": {"agree": 2, "disagree": 0}, "on_each_pair's_order": {"agree": 0, "disagree": 1}}, "HSE06-D3(BJ) against r²SCAN+rVV10": {"on_each_member's_sign": {"agree": 2, "disagree": 0}, "on_each_pair's_order": {"agree": 0, "disagree": 1}, "mean_difference": -0.05, "mean_absolute_difference_as_percent_of_the_mean_size": 16.4, "mean_absolute_difference_in_changes_between_members_as_percent_of_their_mean_size": 200.0}, "rev-vdW-DF2 against r²SCAN+rVV10": {"on_each_member's_sign": {"agree": 2, "disagree": 0}, "on_each_pair's_order": {"agree": 0, "disagree": 0, "too_close_to_tell": 1}, "mean_difference": -0.055, "mean_absolute_difference_as_percent_of_the_mean_size": 9.0, "mean_absolute_difference_in_changes_between_members_as_percent_of_their_mean_size": 110.0}, "RPBE against r²SCAN+rVV10": {"on_each_member's_sign": {"agree": 2, "disagree": 0}, "on_each_pair's_order": {"agree": 0, "disagree": 1}, "mean_difference": 0.815, "mean_absolute_difference_as_percent_of_the_mean_size": 133.6, "mean_absolute_difference_in_changes_between_members_as_percent_of_their_mean_size": 610.0}}}, {"quantity": "the adsorption energy, in eV", "methods_and_checks": [{"for": ["hydroxylated α-Al₂O₃(0001), with 15.3 bridging OH per nm²"], "about": "Plane-wave PAW DFT on slabs in VASP 6.6.1, with no zero-point terms. A learned potential proposed the structures, r²SCAN+rVV10 converged them, and any other method is a single point on those. This sort of step hasn't been checked against measurements. Where 17 of our saddles' energies from the gas were set against experiments, mostly for small molecules on silicon and metals, r²SCAN+rVV10 was off by 0.38 eV on average (70% of their mean size), and too low in 16. On the same structures the error was 0.30 eV (55%) in rev-vdW-DF2, 0.28 eV (51%) in RPBE. These checks, and any counts of repeated searches, are from calculations in our DFT code, another code. On our DFT code's structures for 81 cases, VASP's barriers and energies differed from that code's by a mean 0.016 eV in r²SCAN+rVV10 (1.4% of their mean size), by 0.009 eV or less in HSE06-D3(BJ) and RPBE (under 1%), and by 0.031 eV in rev-vdW-DF2 (3%). In the 38 quickest of 64 cases that were repeated whole, r²SCAN+rVV10's values differed by a median 0.013 eV (1%). But three of those searches ended with another path or site, and had values up to fourfold, or 1.5 eV, apart. RPBE has no dispersion term, so can put a state that dispersion binds, as it does a large adsorbed molecule, far too high. The methods' agreement is therefore also counted without it."}, {"for": ["α-cristobalite SiO₂(101) with 4.9 single silanols per nm²"], "about": "Plane-wave PAW DFT on slabs in VASP 6.6.1, with no zero-point terms. A learned potential proposed the structures, r²SCAN+rVV10 converged them, and any other method is a single point on those. This sort of step hasn't been checked against measurements. Where 17 of our saddles' energies from the gas were set against experiments, mostly for small molecules on silicon and metals, r²SCAN+rVV10 was off by 0.38 eV on average (70% of their mean size), and too low in 16. On the same structures the error was 0.30 eV (55%) in rev-vdW-DF2, 0.28 eV (51%) in RPBE. These checks, and any counts of repeated searches, are from calculations in our DFT code, another code. On our DFT code's structures for 81 cases, VASP's barriers and energies differed from that code's by a mean 0.016 eV in r²SCAN+rVV10 (1.4% of their mean size), by 0.009 eV or less in HSE06-D3(BJ) and RPBE (under 1%), and by 0.031 eV in rev-vdW-DF2 (3%). In the 38 quickest of 64 cases that were repeated whole, r²SCAN+rVV10's values differed by a median 0.013 eV (1%). But three of those searches ended with another path or site, and had values up to fourfold, or 1.5 eV, apart. RPBE has no dispersion term, so can put a state that dispersion binds, as it does a large adsorbed molecule, far too high. The methods' agreement is therefore also counted without it. A value “on a cluster” is a hybrid's on the slab, corrected to the named method on a cluster that is cut from it, and so isn't independent of that hybrid's."}], "members": [{"member": "hydroxylated α-Al₂O₃(0001), with 15.3 bridging OH per nm²", "r²SCAN+rVV10": -0.96, "HSE06-D3(BJ)": -1.0, "rev-vdW-DF2": -0.88, "RPBE": 0.07}, {"member": "α-cristobalite SiO₂(101) with 4.9 single silanols per nm²", "r²SCAN+rVV10": -0.96, "HSE06-D3(BJ)": -1.01, "rev-vdW-DF2": -0.88, "RPBE": -0.22, "ωB97M-V on a cluster": -1.01}], "agreement": {"margin": 0.03, "all methods but RPBE and ωB97M-V on a cluster": {"on_each_member's_sign": {"agree": 2, "disagree": 0}, "on_each_pair's_order": {"agree": 0, "disagree": 0, "too_close_to_tell": 1}}, "all methods": {"on_each_member's_sign": {"agree": 1, "disagree": 1}, "on_each_pair's_order": {"agree": 0, "disagree": 0, "too_close_to_tell": 1}}, "HSE06-D3(BJ) against r²SCAN+rVV10": {"on_each_member's_sign": {"agree": 2, "disagree": 0}, "on_each_pair's_order": {"agree": 0, "disagree": 0, "too_close_to_tell": 1}, "mean_difference": -0.045, "mean_absolute_difference_as_percent_of_the_mean_size": 4.7, "mean_absolute_difference_in_changes_between_members_as_percent_of_their_mean_size": null}, "rev-vdW-DF2 against r²SCAN+rVV10": {"on_each_member's_sign": {"agree": 2, "disagree": 0}, "on_each_pair's_order": {"agree": 0, "disagree": 0, "too_close_to_tell": 1}, "mean_difference": 0.08, "mean_absolute_difference_as_percent_of_the_mean_size": 8.3, "mean_absolute_difference_in_changes_between_members_as_percent_of_their_mean_size": null}, "RPBE against r²SCAN+rVV10": {"on_each_member's_sign": {"agree": 1, "disagree": 1}, "on_each_pair's_order": {"agree": 0, "disagree": 0, "too_close_to_tell": 1}, "mean_difference": 0.885, "mean_absolute_difference_as_percent_of_the_mean_size": 92.2, "mean_absolute_difference_in_changes_between_members_as_percent_of_their_mean_size": null}}}, {"quantity": "the reaction energy, in eV", "methods_and_checks": [{"for": ["hydroxylated α-Al₂O₃(0001), with 15.3 bridging OH per nm²"], "about": "Plane-wave PAW DFT on slabs in VASP 6.6.1, with no zero-point terms. A learned potential proposed the structures, r²SCAN+rVV10 converged them, and any other method is a single point on those. This sort of step hasn't been checked against measurements. Where 17 of our saddles' energies from the gas were set against experiments, mostly for small molecules on silicon and metals, r²SCAN+rVV10 was off by 0.38 eV on average (70% of their mean size), and too low in 16. On the same structures the error was 0.30 eV (55%) in rev-vdW-DF2, 0.28 eV (51%) in RPBE. These checks, and any counts of repeated searches, are from calculations in our DFT code, another code. On our DFT code's structures for 81 cases, VASP's barriers and energies differed from that code's by a mean 0.016 eV in r²SCAN+rVV10 (1.4% of their mean size), by 0.009 eV or less in HSE06-D3(BJ) and RPBE (under 1%), and by 0.031 eV in rev-vdW-DF2 (3%). In the 38 quickest of 64 cases that were repeated whole, r²SCAN+rVV10's values differed by a median 0.013 eV (1%). But three of those searches ended with another path or site, and had values up to fourfold, or 1.5 eV, apart. RPBE has no dispersion term, so can put a state that dispersion binds, as it does a large adsorbed molecule, far too high. The methods' agreement is therefore also counted without it."}, {"for": ["α-cristobalite SiO₂(101) with 4.9 single silanols per nm²"], "about": "Plane-wave PAW DFT on slabs in VASP 6.6.1, with no zero-point terms. A learned potential proposed the structures, r²SCAN+rVV10 converged them, and any other method is a single point on those. This sort of step hasn't been checked against measurements. Where 17 of our saddles' energies from the gas were set against experiments, mostly for small molecules on silicon and metals, r²SCAN+rVV10 was off by 0.38 eV on average (70% of their mean size), and too low in 16. On the same structures the error was 0.30 eV (55%) in rev-vdW-DF2, 0.28 eV (51%) in RPBE. These checks, and any counts of repeated searches, are from calculations in our DFT code, another code. On our DFT code's structures for 81 cases, VASP's barriers and energies differed from that code's by a mean 0.016 eV in r²SCAN+rVV10 (1.4% of their mean size), by 0.009 eV or less in HSE06-D3(BJ) and RPBE (under 1%), and by 0.031 eV in rev-vdW-DF2 (3%). In the 38 quickest of 64 cases that were repeated whole, r²SCAN+rVV10's values differed by a median 0.013 eV (1%). But three of those searches ended with another path or site, and had values up to fourfold, or 1.5 eV, apart. RPBE has no dispersion term, so can put a state that dispersion binds, as it does a large adsorbed molecule, far too high. The methods' agreement is therefore also counted without it. A value “on a cluster” is a hybrid's on the slab, corrected to the named method on a cluster that is cut from it, and so isn't independent of that hybrid's."}], "members": [{"member": "hydroxylated α-Al₂O₃(0001), with 15.3 bridging OH per nm²", "r²SCAN+rVV10": 0.07, "HSE06-D3(BJ)": -0.05, "rev-vdW-DF2": 0.1, "RPBE": 0.77}, {"member": "α-cristobalite SiO₂(101) with 4.9 single silanols per nm²", "r²SCAN+rVV10": -0.15, "HSE06-D3(BJ)": -0.23, "rev-vdW-DF2": -0.12, "RPBE": 0.3}], "agreement": {"margin": 0.03, "all methods but RPBE": {"on_each_member's_sign": {"agree": 1, "disagree": 1}, "on_each_pair's_order": {"agree": 1, "disagree": 0}}, "all methods": {"on_each_member's_sign": {"agree": 0, "disagree": 2}, "on_each_pair's_order": {"agree": 1, "disagree": 0}}, "HSE06-D3(BJ) against r²SCAN+rVV10": {"on_each_member's_sign": {"agree": 1, "disagree": 1}, "on_each_pair's_order": {"agree": 1, "disagree": 0}, "mean_difference": -0.1, "mean_absolute_difference_as_percent_of_the_mean_size": 90.9, "mean_absolute_difference_in_changes_between_members_as_percent_of_their_mean_size": 18.2}, "rev-vdW-DF2 against r²SCAN+rVV10": {"on_each_member's_sign": {"agree": 2, "disagree": 0}, "on_each_pair's_order": {"agree": 1, "disagree": 0}, "mean_difference": 0.03, "mean_absolute_difference_as_percent_of_the_mean_size": 27.3, "mean_absolute_difference_in_changes_between_members_as_percent_of_their_mean_size": 0.0}, "RPBE against r²SCAN+rVV10": {"on_each_member's_sign": {"agree": 1, "disagree": 1}, "on_each_pair's_order": {"agree": 1, "disagree": 0}, "mean_difference": 0.575, "mean_absolute_difference_as_percent_of_the_mean_size": 522.7, "mean_absolute_difference_in_changes_between_members_as_percent_of_their_mean_size": 113.6}}}]}